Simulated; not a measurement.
{"what": "One Cl atom of 25 eV hits a monolayer of MoS₂, along the normal, as an ion from a plasma would", "aimed_at": "a point 0.1 Å from the highest Mo atom", "series": "Other records change one of the energy, the projectile, the angle, the aim and the surface.", "method": "Born–Oppenheimer dynamics on r²SCAN forces from plane-wave PAW DFT in VASP, at a cutoff of 400 eV, with the PAW files S_GW, Mo_sv_GW and Cl_h, the Γ point, Gaussian smearing of 0.08 eV and no dipole correction. Our script moved the atoms by velocity Verlet, with a varying time step. The slab was relaxed in r²SCAN, to forces of 0.01 eV/Å, and starts at rest, with no thermal or zero-point motion. The Cl arrives as a neutral atom with 25 eV far from the surface, and stands for an ion that has been neutralised on its way in. It starts spin-polarised, and the total spin is free to change. Atoms over 7.1 Å to the side of the first contact have a weak friction, which takes up what would have spread sideways, unless the projectile has touched them or they're off their sites. Spin-polarised states are tried as atoms come loose. They're also tried every 70 steps while a bond is broken. From 340 fs on, up to 32 more trials come every four steps while a recoil of B, C, N, O, S, Se, Mo or W that has been torn from its bonds has no moment, or has come back with a high spin (when a lower one is tried), and up to 20 of them every ten steps while a bond is broken and there's no spin. A torn recoil counts as loose. If a trial's state is lower, and the atom or group that gains the moment is loose, that gets the difference back as motion, having been pulled back by too high a state. Otherwise the difference is lost. Whatever comes clear of the slab is taken out of the cell, and its energy is corrected for the rest of its way by calculating it and the slab apart. The run ends 60 fs after the last atom had 1 eV or was on its way out, or at a limit of time or steps. It goes on for up to 510 fs after the hardest collision while a halogen, or a projectile heavier than He, is driven in and most of the energy is potential, since it may then rebound. This one first stopped at 361 fs, and was continued in case a displaced atom had been slow only at its turning point. If a bond has changed, or the slab has gained or lost an atom, it's then relaxed with its back held, which is a sudden quench. In the energy's account and the table of steps, what can't get away counts as it was when taken out. Any fall to another spin state that VASP made by itself, between trials, counts in the total's error.", "surface": "The sheet has the bulk crystal's lattice, and hangs free. For this impact it was repeated sideways, to 2.25 times the area. The cell is Mo₃₆S₇₂, over 314 Å², and 3.1 Å thick.", "known_errors": "This is one trajectory, and no yield or mean. The first collision changes smoothly with the aim and the energy, but what leaves and what damage stays can change wholly with a shift of a few tenths of an Å, as a real surface's vibrations would bring. The surface is undamaged, where one under a plasma is soon disordered. The electrons stay in their ground state, so an ion's neutralisation energy and any heating of the electrons are left out. Along the part of its path that lies no more than 1 Å outside the slab, Lindhard and Scharff's formula puts the projectile's loss to them at 0.8 eV (3% of its energy), which is only a rough guide for so slow an atom. The usual cells' sizes and frictions were tested with the learned potential NEP89 and a ZBL repulsion, on 780 impacts of Ar at 25 to 75 eV on 13 surfaces, against cells of about 800 to 1,500 atoms, which for the amorphous ones were wider but no deeper. The projectile's fate was the same in 97%, and the energy that it kept differed by a mean 0.4% of the impact's. Where either cell lost an atom off its top, both lost as many in about 70%. The counts of broken bonds differed by 28% of their mean. The sheet has no substrate, which would stiffen it, and could catch or send back what passes through. This sort of impact hasn't been checked against measurements.", "doubts": ["Some of these results are doubtful; see the notes after them."], "depths": "Depths count down from the host's top, which is the highest atom of its own elements in the slab at rest, outside any loose molecule, and are negative above that. Bonds are judged by distance.", "first_atoms_near_the_line_of_flight_in_r²SCAN": [{"atom": "S", "depth_Å": 0.0, "off_the_line_by_Å": 1.77, "bonded_to": "3 Mo", "its_shortest_bond_Å": 2.4, "Bader_charge_e": -0.65}, {"atom": "S", "depth_Å": 0.0, "off_the_line_by_Å": 1.8, "bonded_to": "3 Mo", "its_shortest_bond_Å": 2.4, "Bader_charge_e": -0.65}, {"atom": "S", "depth_Å": 0.0, "off_the_line_by_Å": 1.93, "bonded_to": "3 Mo", "its_shortest_bond_Å": 2.4, "Bader_charge_e": -0.65}, {"atom": "Mo", "depth_Å": 1.56, "off_the_line_by_Å": 0.1, "bonded_to": "6 S", "its_shortest_bond_Å": 2.4, "Bader_charge_e": 1.29}], "the_hardest_collision": {"about": "The step with the greatest force on the projectile, before anything had left. Its potential energy counts from the slab at rest and the projectile far away, and is a single point in each method on r²SCAN's structures.", "fs": 34.1, "depth_Å": 0.0, "nearest_atom": "Mo", "distance_Å": 1.65, "r²SCAN_force_eV_per_Å": 39.4, "the_projectile's_kinetic_energy_eV": 1.32, "potential_energy_eV": {"r²SCAN": 17.68, "r²SCAN+rVV10": 17.48, "PBEsol": 16.05, "RPBE": 18.02}, "the_methods'_spread": "1.97 eV, which is 8% of the impact's energy", "potential_energy_in_tests_eV": {"r²SCAN with more k-points": 17.75}}, "afterwards": {"about": "The slab was relaxed in r²SCAN to forces of 0.04 eV/Å, which can leave a few tenths of an eV of strain. The lasting energy is that of this slab, and of each atom or group that was taken out, relaxed and at rest, over the untouched slab's and the free projectile's. The other methods' are single points on r²SCAN's structures. One k-point couples the damage to its periodic images, so each method's value includes +0.01 eV, by which a shifted 2×2 mesh changes r²SCAN's on the same structures. Places are given less the layer's own drift and ripples.", "lasting_energy_eV (negative is downhill)": {"r²SCAN+rVV10": 6.04, "PBEsol": 6.39, "RPBE": 5.09}, "methods_on_its_sign": "they agree", "starting_places_with_no_like_atom_within_1_Å": "1 S"}, "starting_structure": {"about": "36 atoms at and beneath the first contact, relaxed in r²SCAN. All places are in Cartesian Å, with x and y from the aim, and z from the host's top. The line of flight crosses x = y = 0 at z = -1.56.", "cell": [[-19.039, 0.0, 0.0], [-9.52, -16.488, 0.0], [0.0, 0.0, 17.1]], "r²SCAN_gap_on_these_k-points_eV": 1.78, "atoms": ["S 1.49 -0.95 0.00", "S -0.09 1.80 0.00", "S -1.68 -0.95 0.00", "S 3.08 1.80 0.00", "S -0.09 -3.70 0.00", "S -3.27 1.80 0.00", "S 4.67 -0.95 0.00", "S 1.49 4.55 0.00", "S 3.08 -3.70 0.00", "S -1.68 4.55 0.00", "S -3.27 -3.70 0.00", "S -4.85 -0.95 0.00", "Mo -0.09 -0.03 -1.56", "Mo 3.08 -0.03 -1.56", "Mo 1.49 2.71 -1.56", "Mo 1.49 -2.78 -1.56", "Mo -1.68 2.71 -1.56", "Mo -1.68 -2.78 -1.56", "Mo -3.27 -0.03 -1.56", "Mo 4.67 2.71 -1.56", "Mo 4.67 -2.78 -1.56", "Mo -0.09 5.46 -1.56", "Mo -0.09 -5.53 -1.56", "Mo -4.85 2.71 -1.56", "S 1.49 -0.95 -3.11", "S -0.09 1.80 -3.11", "S -1.68 -0.95 -3.11", "S 3.08 1.80 -3.11", "S -0.09 -3.70 -3.11", "S -3.27 1.80 -3.11", "S 4.67 -0.95 -3.11", "S 1.49 4.55 -3.11", "S 3.08 -3.70 -3.11", "S -1.68 4.55 -3.11", "S -3.27 -3.70 -3.11", "S -4.85 -0.95 -3.11"]}, "notes_on_the_results": {"doubts": ["The Cl that was too slow to get away was taken out all the same, so the slab afterwards lacks it."]}, "run_times": ["r²SCAN relaxation in VASP (108 atoms): 1,553 s on 32 vCPUs (AMD EPYC).", "single points of a free atom or molecule in VASP, in several spin states (r²SCAN), 2 runs (1 atoms): 28 to 58 s each on 16 vCPUs (AMD EPYC, Intel Xeon).", "a leg of a r²SCAN trajectory in VASP, 17 runs (109 atoms): 1,982 to 19,056 s each on 32 vCPUs (AMD EPYC, Intel Xeon).", "single points in VASP (r²SCAN, r²SCAN+rVV10, PBEsol, RPBE), 3 runs (107 to 109 atoms): 775 to 1,676 s each on 32 vCPUs (AMD EPYC, Intel Xeon).", "single points of a free atom or molecule in VASP, in several spin states (r²SCAN, r²SCAN+rVV10, PBEsol, RPBE), 2 runs (1 atoms): 68 s each on 16 vCPUs (AMD EPYC).", "r²SCAN relaxation in VASP, after an impact (107 atoms): 6,179 s on 32 vCPUs (Intel Xeon).", "single point in VASP (r²SCAN), 3 runs (107 to 109 atoms): 937 to 3,437 s each on 32 vCPUs (AMD EPYC, Intel Xeon).", "r²SCAN single point in VASP, with Bader's charges by critic2 (108 atoms): 309 s on 32 vCPUs (AMD EPYC)."]}